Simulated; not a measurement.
{"formula": "KAg3F4", "space_group": "Pm-3n", "property": "relaxed structure and formation energy", "method": {"name": "r²SCAN", "program": "dft", "known_error": "On oxides and halides in our tests, it missed measured formation enthalpies by 0.07 eV per atom and volumes by 1% on average. Its competing phases and elements may have used any of our builds. Put on one zero, their energies agreed within 0.13 meV per atom in nine of ten, but about one magnetic run in fifty ended in another state."}, "notes": ["A learned potential took the relaxation's first steps, and DFT finished it. No distortion of lower symmetry was looked for, except any that an order of spins or orbitals brings, so the crystal may be unstable against one.", "The hull is built from a list of measured and predicted phases of these elements, in the same method. Most of those were relaxed by a learned potential and then loosely by DFT, which in a few left the potential's cell as it was.", "In our tests the cohesive energies of 22 transition metals missed by 0.4 eV per atom on average, and a compound carries its elements' errors in proportion.", "The formation energy is relative to bcc K, fcc Ag and F₂ molecules.", "Our list of phases has no other structure of this formula, so none was compared.", "r²SCAN puts Cu's and Ag's filled d levels too high, so such a compound's gap is typically 1 to 2 eV too narrow, and can close."], "caution": "Some of these results are doubtful; see the notes after them.", "structure": {"cell": {"a": 6.486}, "sites": [["K", "2a", 0, 0, 0], ["Ag", "6c", 0.25, 0, 0.5], ["F", "8e", 0.25, 0.25, 0.25]], "relaxed_in": "r²SCAN", "before_relaxation": {"source": "a calculated one from the Alexandria database", "space_group": "Pm-3n", "cell": {"a": 6.622}, "sites": [["K", "2a", 0, 0, 0], ["Ag", "6c", 0.25, 0, 0.5], ["F", "8e", 0.25, 0.25, 0.25]]}}, "values": {"formation_energy_eV_per_atom": -1.55, "energy_above_hull_meV_per_atom": 66, "cohesive_energy_eV_per_atom": 3.17, "band_gap_eV": 0.57, "gap_is_direct": false, "least_direct_gap_eV": 0.59, "density_g_per_cm3": 5.34, "volume_Å3_per_atom": 17.05, "magnetic_order": "none", "dimensions_of_bonding": 3, "is_polar": false, "nearest_neighbours_Å": {"Ag–F": 2.29, "K–F": 2.81}, "neighbours": {"K": "8 F at 2.81 Å [KF₈ cube]", "Ag": "4 F at 2.29 Å [AgF₄ square]", "F": "3 Ag at 2.29 Å and 2 K at 2.81 Å"}, "shortest_distances_of_other_pairs_Å": {"Ag–Ag": 3.24, "K–Ag": 3.63}, "lowest_mixture_of_other_formulas": [{"formula": "KAg4F4", "space_group": "I4/m", "share_of_atoms": 0.562, "formation_energy_eV_per_atom": -1.479, "structure_is_from": "our own calculations"}, {"formula": "KAgF3", "space_group": "Pnma", "share_of_atoms": 0.312, "formation_energy_eV_per_atom": -2.045, "structure_is_from": "the Materials Project"}, {"formula": "AgF", "space_group": "P6_3/mmc", "share_of_atoms": 0.125, "formation_energy_eV_per_atom": -1.159, "structure_is_from": "our own calculations"}], "energy_above_that_mixture_meV_per_atom": 66}, "notes_on_the_results": {"notes": ["With a gap as narrow as this crystal's, r²SCAN can put the wrong valley lowest, as it does in Ge.", "Through its 4 F, Ag shares corners with 8 Ag (Ag–F–Ag 120°). That count leaves out K.", "The AgF in the mixture lies 20 meV per atom below a measured form, which is in space group Fm-3m (COD 9008598).", "The relaxed crystal is itself among the listed phases, one from Alexandria.", "No lower state came from starting with parallel or opposed spins.", "The band gap is indirect, from X to Γ. The least direct gap lies at Γ."]}, "run_times": {"relaxation_and_ground_state": ["The learned potential PET-MAD, first guess at the structure, which DFT may not use (16 atoms): 12 s on 4 vCPUs (AMD EPYC).", "r²SCAN single point, 4 runs (16 atoms): from 4 s (54 k-points, light settings) to 12 s (54 k-points, spin-polarised, light settings) on 4 vCPUs, summing to 32 s.", "r²SCAN relaxation (16 atoms, 5×5×5 k-mesh, 4 steps): 14 s on 16 vCPUs (Intel Xeon).", "r²SCAN single point with band energies, 3 runs (16 atoms, 5×5×5 k-mesh): from 13 s to 29 s (both of those: bands at 36 k-points) on 4 vCPUs (Intel Xeon), summing to 58 s.", "Together these used 11 vCPU-minutes."]}}